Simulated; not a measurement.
{"formula": "Bi2MgO6", "space_group": "P4_2/mnm", "property": "band gap under pressure", "method": {"name": "r²SCAN, from cells of slightly less and more volume with the shape and atoms relaxed, at 0 K", "program": "dft", "known_error": "In our tests of r²SCAN on nine mostly stiff crystals without moments, the gap's dE/d ln V was on average 1.0 eV from the measured one and its dE/dP 7 meV per GPa, though a soft crystal's error per GPa can be many times that."}, "notes": ["The remaining notes are on the crystal's structure and ground state.", "The ground state's two gaps alone don't show whether spin–orbit coupling has inverted the bands."], "caution": "Some of these results are doubtful; see the notes after them.", "values": {"gap_slope_with_pressure_meV_per_GPa": null, "gap_slope_with_log_volume_eV": null, "least_direct_gap_slope_with_log_volume_eV": null, "hydrostatic_bulk_modulus_GPa": 139}, "structure": {"cell": {"a": 4.843, "c": 9.762}, "sites": [["Bi", "4e", 0, 0, 0.333], ["Mg", "2a", 0, 0, 0], ["O", "4f", 0.3035, 0.3035, 0], ["O", "8j", 0.3075, 0.3075, 0.3344]], "relaxed_in": "r²SCAN", "starting_structure": "a calculated one from the Materials Project"}, "ground_state": {"method": "r²SCAN", "program": "dft", "energy_above_hull_meV_per_atom": 14, "band_gap_eV": 0.1, "band_gap_with_spin_orbit_eV": 0.14, "magnetic_order": "none"}, "notes_on_the_results": {"notes": ["With 1% less and more volume (steps of 0.01 in ln V), and the shape and atoms relaxed, the pressure changes by +1.43 and −1.35 GPa, which is a bulk modulus of 139 GPa. Each 1% of volume changes a by 0.41% and c by 0.19%.", "The r²SCAN gap falls under 0.05 eV, which counts as none, when stretched, so no slope is given. From the squeezed cell to the stretched one, the conduction bands begin 0.157, 0.101 and 0.048 eV above the top of the valence bands.", "Spin–orbit coupling may invert the bands, and these values, which leave it out, could then be far off.", "The remaining notes are on the crystal's structure and ground state.", "In r²SCAN, a gap as narrow as this crystal's is often half the real one, or less."]}, "run_times": {"this_property": ["r²SCAN relaxation in a fixed cell, 5 runs (18 atoms, 192 k-points): from 4 s (1 step) to 25 s (6 steps) on 16 vCPUs, summing to 60 s.", "r²SCAN single point with band energies, 2 runs (18 atoms): 6 s (192 k-points, bands at 121 k-points) and 7 s (100 k-points, bands at 78 k-points) on 16 vCPUs (AMD EPYC).", "Together these used 19 vCPU-minutes."]}}